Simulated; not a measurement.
{"series": "A film of wurtzite Al₀.₆₇Sc₀.₃₃N (0001), 8 cation planes thick, at the polar bulk's lattice, between two like electrodes, with Ru in place of the metal of the electrode's first plane at the top face", "what_changes": "both electrodes", "about": "These values are gathered from the members' own records, and the series may have further members that aren't given here. A pair of members is compared in the methods that have both. The methods disagree on it if two put it in opposite orders, each by more than any stated margin, and it's otherwise too close to tell if one is within that margin. Signs are counted likewise. A percentage is null where the mean size is within the margin. Agreement between methods doesn't show that they're right.", "quantities": [{"quantity": "the electron barrier at the top electrode, with the polarisation pointing towards it, with HSE06's band edges, in eV", "methods_and_checks": ["Each is a shorted, periodic stack at 0 K, relaxed in r²SCAN+rVV10 in VASP from one domain, with interfaces that the learned potential PET-MAD proposed. The other methods are single points on that structure. The electrodes are strained onto the film, by amounts and in cells that can differ between members. An alloy is one ordered arrangement. A stack with an electrode of pure Fe, Co or Ni has collinear spin, and any other has no spin, even if it's magnetic. A barrier is the distance from the Fermi level to the film's band edge, extrapolated to its outermost cations along the straight line of the electrostatic potential at its middle's atoms, whose slope is the field. In a polar (001) fluorite that line is fitted with a tail from each face, which falls to 31% a plane, so its field is the one that the middle would have without the faces' distortions. The values with HSE06's edges are r²SCAN+rVV10's, moved by HSE06's shift of the edge in the film's bulk, so for one bulk their changes are r²SCAN+rVV10's own. These ideal interfaces miss our marks against measured ones, which are rough, oxidised and full of defects. Our 52 barriers with HSE06's edges are a mean of 0.6 eV (28%) off, counting three that we couldn't calculate as wholly wrong, and their changes between electrodes 0.47 eV (94%), with 71% of signs right. In GaN the Fermi level always came out too near the valence band, by up to 1.2 eV. In our own tests, HSE06 in the whole stack differed from its edges alone by a mean of 0.15 eV, and by up to 0.7 (25%). An electrode twice as thick moved two stacks' barriers by up to 0.07 eV (3%), and Quantum ESPRESSO matched VASP's PBEsol barriers to a mean of 0.01 eV (under 1%). Faces of nearly the same energy can have very different barriers, and the search can miss a lower one. Between HfO₂, Hf₀.₅Zr₀.₅O₂ and ZrO₂ on one electrode, beyond the usual shift between those films, 30% of the barriers differed by over 0.25 eV (14% of their mean), and the worst by 2.5 eV, which can reverse the change on switching. So such a difference may come from the face that was found, and not from the film or electrode."], "members": [{"member": "Mo(110)", "note": "Its cell has 83 Å², with an electrode strained by up to 4%. It has doubts on a distorted electrode.", "HSE06's edges on r²SCAN+rVV10's line-up": 1.64}, {"member": "Pt(111)", "note": "Its cell has 28 Å², with an electrode strained by up to 2%. It has doubts on a distorted electrode.", "HSE06's edges on r²SCAN+rVV10's line-up": 2.18}, {"member": "Ti-ended TiN(111)", "note": "Its cell has 28 Å², with an electrode strained by up to 6%. It has doubts on a distorted electrode.", "HSE06's edges on r²SCAN+rVV10's line-up": 2.1}]}, {"quantity": "the electron barrier at the top electrode, with the polarisation pointing towards it, in eV", "methods_and_checks": ["Each is a shorted, periodic stack at 0 K, relaxed in r²SCAN+rVV10 in VASP from one domain, with interfaces that the learned potential PET-MAD proposed. The other methods are single points on that structure. The electrodes are strained onto the film, by amounts and in cells that can differ between members. An alloy is one ordered arrangement. A stack with an electrode of pure Fe, Co or Ni has collinear spin, and any other has no spin, even if it's magnetic. A barrier is the distance from the Fermi level to the film's band edge, extrapolated to its outermost cations along the straight line of the electrostatic potential at its middle's atoms, whose slope is the field. In a polar (001) fluorite that line is fitted with a tail from each face, which falls to 31% a plane, so its field is the one that the middle would have without the faces' distortions. These ideal interfaces miss our marks against measured ones, which are rough, oxidised and full of defects. Our 52 barriers with HSE06's edges are a mean of 0.6 eV (28%) off, counting three that we couldn't calculate as wholly wrong, and their changes between electrodes 0.47 eV (94%), with 71% of signs right. In GaN the Fermi level always came out too near the valence band, by up to 1.2 eV. In our own tests, HSE06 in the whole stack differed from its edges alone by a mean of 0.15 eV, and by up to 0.7 (25%). An electrode twice as thick moved two stacks' barriers by up to 0.07 eV (3%), and Quantum ESPRESSO matched VASP's PBEsol barriers to a mean of 0.01 eV (under 1%). Faces of nearly the same energy can have very different barriers, and the search can miss a lower one. Between HfO₂, Hf₀.₅Zr₀.₅O₂ and ZrO₂ on one electrode, beyond the usual shift between those films, 30% of the barriers differed by over 0.25 eV (14% of their mean), and the worst by 2.5 eV, which can reverse the change on switching. So such a difference may come from the face that was found, and not from the film or electrode."], "members": [{"member": "Mo(110)", "note": "Its cell has 83 Å², with an electrode strained by up to 4%. It has doubts on a distorted electrode.", "r²SCAN+rVV10": 1.31, "PBEsol": 1.08, "LDA": 1.04, "RPBE": 1.17, "TASK": 1.67}, {"member": "Pt(111)", "note": "Its cell has 28 Å², with an electrode strained by up to 2%. It has doubts on a distorted electrode.", "r²SCAN+rVV10": 1.85, "PBEsol": 1.52, "LDA": 1.47, "RPBE": 1.63, "TASK": 2.27}, {"member": "Ti-ended TiN(111)", "note": "Its cell has 28 Å², with an electrode strained by up to 6%. It has doubts on a distorted electrode.", "r²SCAN+rVV10": 1.77, "PBEsol": 1.48, "LDA": 1.43, "RPBE": 1.58, "TASK": 2.16}], "agreement": {"margin": 0.05, "all methods": {"on_each_member's_sign": {"agree": 3, "disagree": 0}, "on_each_pair's_order": {"agree": 2, "disagree": 0, "too_close_to_tell": 1}}, "PBEsol against r²SCAN+rVV10": {"on_each_member's_sign": {"agree": 3, "disagree": 0}, "on_each_pair's_order": {"agree": 2, "disagree": 0, "too_close_to_tell": 1}, "mean_difference": -0.283, "mean_absolute_difference_as_percent_of_the_mean_size": 17.2, "mean_absolute_difference_in_changes_between_members_as_percent_of_their_mean_size": 18.5}, "LDA against r²SCAN+rVV10": {"on_each_member's_sign": {"agree": 3, "disagree": 0}, "on_each_pair's_order": {"agree": 2, "disagree": 0, "too_close_to_tell": 1}, "mean_difference": -0.33, "mean_absolute_difference_as_percent_of_the_mean_size": 20.1, "mean_absolute_difference_in_changes_between_members_as_percent_of_their_mean_size": 20.4}, "RPBE against r²SCAN+rVV10": {"on_each_member's_sign": {"agree": 3, "disagree": 0}, "on_each_pair's_order": {"agree": 2, "disagree": 0, "too_close_to_tell": 1}, "mean_difference": -0.183, "mean_absolute_difference_as_percent_of_the_mean_size": 11.2, "mean_absolute_difference_in_changes_between_members_as_percent_of_their_mean_size": 14.8}, "TASK against r²SCAN+rVV10": {"on_each_member's_sign": {"agree": 3, "disagree": 0}, "on_each_pair's_order": {"agree": 3, "disagree": 0}, "mean_difference": 0.39, "mean_absolute_difference_as_percent_of_the_mean_size": 23.7, "mean_absolute_difference_in_changes_between_members_as_percent_of_their_mean_size": 11.1}}}, {"quantity": "the electron barrier at the top electrode, with the polarisation pointing away from it, with HSE06's band edges, in eV", "methods_and_checks": ["Each is a shorted, periodic stack at 0 K, relaxed in r²SCAN+rVV10 in VASP from one domain, with interfaces that the learned potential PET-MAD proposed. The other methods are single points on that structure. The electrodes are strained onto the film, by amounts and in cells that can differ between members. An alloy is one ordered arrangement. A stack with an electrode of pure Fe, Co or Ni has collinear spin, and any other has no spin, even if it's magnetic. A barrier is the distance from the Fermi level to the film's band edge, extrapolated to its outermost cations along the straight line of the electrostatic potential at its middle's atoms, whose slope is the field. In a polar (001) fluorite that line is fitted with a tail from each face, which falls to 31% a plane, so its field is the one that the middle would have without the faces' distortions. The values with HSE06's edges are r²SCAN+rVV10's, moved by HSE06's shift of the edge in the film's bulk, so for one bulk their changes are r²SCAN+rVV10's own. These ideal interfaces miss our marks against measured ones, which are rough, oxidised and full of defects. Our 52 barriers with HSE06's edges are a mean of 0.6 eV (28%) off, counting three that we couldn't calculate as wholly wrong, and their changes between electrodes 0.47 eV (94%), with 71% of signs right. In GaN the Fermi level always came out too near the valence band, by up to 1.2 eV. In our own tests, HSE06 in the whole stack differed from its edges alone by a mean of 0.15 eV, and by up to 0.7 (25%). An electrode twice as thick moved two stacks' barriers by up to 0.07 eV (3%), and Quantum ESPRESSO matched VASP's PBEsol barriers to a mean of 0.01 eV (under 1%). Faces of nearly the same energy can have very different barriers, and the search can miss a lower one. Between HfO₂, Hf₀.₅Zr₀.₅O₂ and ZrO₂ on one electrode, beyond the usual shift between those films, 30% of the barriers differed by over 0.25 eV (14% of their mean), and the worst by 2.5 eV, which can reverse the change on switching. So such a difference may come from the face that was found, and not from the film or electrode."], "members": [{"member": "Mo(110)", "note": "Its cell has 83 Å², with an electrode strained by up to 4%. It has doubts on a distorted electrode.", "HSE06's edges on r²SCAN+rVV10's line-up": 1.93}, {"member": "Pt(111)", "note": "Its cell has 28 Å², with an electrode strained by up to 2%. It has doubts on a distorted electrode.", "HSE06's edges on r²SCAN+rVV10's line-up": 1.95}, {"member": "Ti-ended TiN(111)", "note": "Its cell has 28 Å², with an electrode strained by up to 6%. It has doubts on a distorted electrode.", "HSE06's edges on r²SCAN+rVV10's line-up": 2.03}]}, {"quantity": "the electron barrier at the top electrode, with the polarisation pointing away from it, in eV", "methods_and_checks": ["Each is a shorted, periodic stack at 0 K, relaxed in r²SCAN+rVV10 in VASP from one domain, with interfaces that the learned potential PET-MAD proposed. The other methods are single points on that structure. The electrodes are strained onto the film, by amounts and in cells that can differ between members. An alloy is one ordered arrangement. A stack with an electrode of pure Fe, Co or Ni has collinear spin, and any other has no spin, even if it's magnetic. A barrier is the distance from the Fermi level to the film's band edge, extrapolated to its outermost cations along the straight line of the electrostatic potential at its middle's atoms, whose slope is the field. In a polar (001) fluorite that line is fitted with a tail from each face, which falls to 31% a plane, so its field is the one that the middle would have without the faces' distortions. These ideal interfaces miss our marks against measured ones, which are rough, oxidised and full of defects. Our 52 barriers with HSE06's edges are a mean of 0.6 eV (28%) off, counting three that we couldn't calculate as wholly wrong, and their changes between electrodes 0.47 eV (94%), with 71% of signs right. In GaN the Fermi level always came out too near the valence band, by up to 1.2 eV. In our own tests, HSE06 in the whole stack differed from its edges alone by a mean of 0.15 eV, and by up to 0.7 (25%). An electrode twice as thick moved two stacks' barriers by up to 0.07 eV (3%), and Quantum ESPRESSO matched VASP's PBEsol barriers to a mean of 0.01 eV (under 1%). Faces of nearly the same energy can have very different barriers, and the search can miss a lower one. Between HfO₂, Hf₀.₅Zr₀.₅O₂ and ZrO₂ on one electrode, beyond the usual shift between those films, 30% of the barriers differed by over 0.25 eV (14% of their mean), and the worst by 2.5 eV, which can reverse the change on switching. So such a difference may come from the face that was found, and not from the film or electrode."], "members": [{"member": "Mo(110)", "note": "Its cell has 83 Å², with an electrode strained by up to 4%. It has doubts on a distorted electrode.", "r²SCAN+rVV10": 1.59, "PBEsol": 1.29, "LDA": 1.26, "RPBE": 1.4, "TASK": 2.0}, {"member": "Pt(111)", "note": "Its cell has 28 Å², with an electrode strained by up to 2%. It has doubts on a distorted electrode.", "r²SCAN+rVV10": 1.62, "PBEsol": 1.31, "LDA": 1.28, "RPBE": 1.42, "TASK": 2.01}, {"member": "Ti-ended TiN(111)", "note": "Its cell has 28 Å², with an electrode strained by up to 6%. It has doubts on a distorted electrode.", "r²SCAN+rVV10": 1.7, "PBEsol": 1.4, "LDA": 1.37, "RPBE": 1.51, "TASK": 2.11}], "agreement": {"margin": 0.05, "all methods": {"on_each_member's_sign": {"agree": 3, "disagree": 0}, "on_each_pair's_order": {"agree": 2, "disagree": 0, "too_close_to_tell": 1}}, "PBEsol against r²SCAN+rVV10": {"on_each_member's_sign": {"agree": 3, "disagree": 0}, "on_each_pair's_order": {"agree": 2, "disagree": 0, "too_close_to_tell": 1}, "mean_difference": -0.303, "mean_absolute_difference_as_percent_of_the_mean_size": 18.5, "mean_absolute_difference_in_changes_between_members_as_percent_of_their_mean_size": 9.1}, "LDA against r²SCAN+rVV10": {"on_each_member's_sign": {"agree": 3, "disagree": 0}, "on_each_pair's_order": {"agree": 2, "disagree": 0, "too_close_to_tell": 1}, "mean_difference": -0.333, "mean_absolute_difference_as_percent_of_the_mean_size": 20.4, "mean_absolute_difference_in_changes_between_members_as_percent_of_their_mean_size": 9.1}, "RPBE against r²SCAN+rVV10": {"on_each_member's_sign": {"agree": 3, "disagree": 0}, "on_each_pair's_order": {"agree": 2, "disagree": 0, "too_close_to_tell": 1}, "mean_difference": -0.193, "mean_absolute_difference_as_percent_of_the_mean_size": 11.8, "mean_absolute_difference_in_changes_between_members_as_percent_of_their_mean_size": 9.1}, "TASK against r²SCAN+rVV10": {"on_each_member's_sign": {"agree": 3, "disagree": 0}, "on_each_pair's_order": {"agree": 2, "disagree": 0, "too_close_to_tell": 1}, "mean_difference": 0.403, "mean_absolute_difference_as_percent_of_the_mean_size": 24.6, "mean_absolute_difference_in_changes_between_members_as_percent_of_their_mean_size": 18.2}}}, {"quantity": "the upward polarisation in the film's middle, as a share of the bulk's at the same strain, after relaxing from the upward state", "methods_and_checks": ["Each is a shorted, periodic stack at 0 K, relaxed in r²SCAN+rVV10 in VASP from one domain, with interfaces that the learned potential PET-MAD proposed. The other methods are single points on that structure. The electrodes are strained onto the film, by amounts and in cells that can differ between members. An alloy is one ordered arrangement. A stack with an electrode of pure Fe, Co or Ni has collinear spin, and any other has no spin, even if it's magnetic. The barriers' changes on switching also miss our mark. Eight are a mean of 0.7 eV (130%) from measured ones, which is worse than guessing no change. SrRuO₃'s screening length on BaTiO₃ is 2.1 and 3.4 times two measured ones. An electrode twice as thick moved two stacks' changes by 0.05 eV (14 and 10%). Faces of nearly the same energy can have very different barriers, and the search can miss a lower one. Between HfO₂, Hf₀.₅Zr₀.₅O₂ and ZrO₂ on one electrode, beyond the usual shift between those films, 30% of the barriers differed by over 0.25 eV (14% of their mean), and the worst by 2.5 eV, which can reverse the change on switching. So such a difference may come from the face that was found, and not from the film or electrode."], "members": [{"member": "Mo(110)", "note": "Its cell has 83 Å², with an electrode strained by up to 4%. It has doubts on a distorted electrode.", "r²SCAN+rVV10": 1.02}, {"member": "Pt(111)", "note": "Its cell has 28 Å², with an electrode strained by up to 2%. It has doubts on a distorted electrode.", "r²SCAN+rVV10": 1.0}, {"member": "Ti-ended TiN(111)", "note": "Its cell has 28 Å², with an electrode strained by up to 6%. It has doubts on a distorted electrode.", "r²SCAN+rVV10": 1.05}]}, {"quantity": "the downward polarisation in the film's middle, as a share of the bulk's at the same strain, after relaxing from the downward state", "methods_and_checks": ["Each is a shorted, periodic stack at 0 K, relaxed in r²SCAN+rVV10 in VASP from one domain, with interfaces that the learned potential PET-MAD proposed. The other methods are single points on that structure. The electrodes are strained onto the film, by amounts and in cells that can differ between members. An alloy is one ordered arrangement. A stack with an electrode of pure Fe, Co or Ni has collinear spin, and any other has no spin, even if it's magnetic. The barriers' changes on switching also miss our mark. Eight are a mean of 0.7 eV (130%) from measured ones, which is worse than guessing no change. SrRuO₃'s screening length on BaTiO₃ is 2.1 and 3.4 times two measured ones. An electrode twice as thick moved two stacks' changes by 0.05 eV (14 and 10%). Faces of nearly the same energy can have very different barriers, and the search can miss a lower one. Between HfO₂, Hf₀.₅Zr₀.₅O₂ and ZrO₂ on one electrode, beyond the usual shift between those films, 30% of the barriers differed by over 0.25 eV (14% of their mean), and the worst by 2.5 eV, which can reverse the change on switching. So such a difference may come from the face that was found, and not from the film or electrode."], "members": [{"member": "Mo(110)", "note": "Its cell has 83 Å², with an electrode strained by up to 4%. It has doubts on a distorted electrode.", "r²SCAN+rVV10": 0.99}, {"member": "Pt(111)", "note": "Its cell has 28 Å², with an electrode strained by up to 2%. It has doubts on a distorted electrode.", "r²SCAN+rVV10": 1.03}, {"member": "Ti-ended TiN(111)", "note": "Its cell has 28 Å², with an electrode strained by up to 6%. It has doubts on a distorted electrode.", "r²SCAN+rVV10": 1.0}]}, {"quantity": "the top electrode's electron barrier with the polarisation pointing away from it, less that with it pointing towards it, in eV", "methods_and_checks": ["Each is a shorted, periodic stack at 0 K, relaxed in r²SCAN+rVV10 in VASP from one domain, with interfaces that the learned potential PET-MAD proposed. The other methods are single points on that structure. The electrodes are strained onto the film, by amounts and in cells that can differ between members. An alloy is one ordered arrangement. A stack with an electrode of pure Fe, Co or Ni has collinear spin, and any other has no spin, even if it's magnetic. A barrier is the distance from the Fermi level to the film's band edge, extrapolated to its outermost cations along the straight line of the electrostatic potential at its middle's atoms, whose slope is the field. In a polar (001) fluorite that line is fitted with a tail from each face, which falls to 31% a plane, so its field is the one that the middle would have without the faces' distortions. A cubic electrode on a perovskite starts from one registry in both polarities, and otherwise each polarity has its own lowest interfaces. A change in their bonding can outweigh the imperfect screening, and reverse the sign. The barriers' changes on switching also miss our mark. Eight are a mean of 0.7 eV (130%) from measured ones, which is worse than guessing no change. SrRuO₃'s screening length on BaTiO₃ is 2.1 and 3.4 times two measured ones. An electrode twice as thick moved two stacks' changes by 0.05 eV (14 and 10%). Faces of nearly the same energy can have very different barriers, and the search can miss a lower one. Between HfO₂, Hf₀.₅Zr₀.₅O₂ and ZrO₂ on one electrode, beyond the usual shift between those films, 30% of the barriers differed by over 0.25 eV (14% of their mean), and the worst by 2.5 eV, which can reverse the change on switching. So such a difference may come from the face that was found, and not from the film or electrode."], "members": [{"member": "Mo(110)", "note": "Its cell has 83 Å², with an electrode strained by up to 4%. It has doubts on a distorted electrode.", "r²SCAN+rVV10": 0.29, "PBEsol": 0.22, "LDA": 0.22, "RPBE": 0.22, "TASK": 0.32}, {"member": "Pt(111)", "note": "Its cell has 28 Å², with an electrode strained by up to 2%. It has doubts on a distorted electrode.", "r²SCAN+rVV10": -0.23, "PBEsol": -0.21, "LDA": -0.19, "RPBE": -0.2, "TASK": -0.26}, {"member": "Ti-ended TiN(111)", "note": "Its cell has 28 Å², with an electrode strained by up to 6%. It has doubts on a distorted electrode.", "r²SCAN+rVV10": -0.07, "PBEsol": -0.08, "LDA": -0.06, "RPBE": -0.08, "TASK": -0.05}], "agreement": {"margin": 0.05, "all methods": {"on_each_member's_sign": {"agree": 2, "disagree": 0, "too_close_to_tell": 1}, "on_each_pair's_order": {"agree": 3, "disagree": 0}}, "PBEsol against r²SCAN+rVV10": {"on_each_member's_sign": {"agree": 3, "disagree": 0}, "on_each_pair's_order": {"agree": 3, "disagree": 0}, "mean_difference": -0.02, "mean_absolute_difference_as_percent_of_the_mean_size": 16.9, "mean_absolute_difference_in_changes_between_members_as_percent_of_their_mean_size": 17.3}, "LDA against r²SCAN+rVV10": {"on_each_member's_sign": {"agree": 3, "disagree": 0}, "on_each_pair's_order": {"agree": 3, "disagree": 0}, "mean_difference": -0.00667, "mean_absolute_difference_as_percent_of_the_mean_size": 20.3, "mean_absolute_difference_in_changes_between_members_as_percent_of_their_mean_size": 21.2}, "RPBE against r²SCAN+rVV10": {"on_each_member's_sign": {"agree": 3, "disagree": 0}, "on_each_pair's_order": {"agree": 3, "disagree": 0}, "mean_difference": -0.0167, "mean_absolute_difference_as_percent_of_the_mean_size": 18.6, "mean_absolute_difference_in_changes_between_members_as_percent_of_their_mean_size": 19.2}, "TASK against r²SCAN+rVV10": {"on_each_member's_sign": {"agree": 2, "disagree": 0, "too_close_to_tell": 1}, "on_each_pair's_order": {"agree": 3, "disagree": 0}, "mean_difference": 0.00667, "mean_absolute_difference_as_percent_of_the_mean_size": 13.6, "mean_absolute_difference_in_changes_between_members_as_percent_of_their_mean_size": 11.5}}}, {"quantity": "the top electrode's effective screening length, in Å", "methods_and_checks": ["Each is a shorted, periodic stack at 0 K, relaxed in r²SCAN+rVV10 in VASP from one domain, with interfaces that the learned potential PET-MAD proposed. The other methods are single points on that structure. The electrodes are strained onto the film, by amounts and in cells that can differ between members. An alloy is one ordered arrangement. A stack with an electrode of pure Fe, Co or Ni has collinear spin, and any other has no spin, even if it's magnetic. A barrier is the distance from the Fermi level to the film's band edge, extrapolated to its outermost cations along the straight line of the electrostatic potential at its middle's atoms, whose slope is the field. In a polar (001) fluorite that line is fitted with a tail from each face, which falls to 31% a plane, so its field is the one that the middle would have without the faces' distortions. The effective screening length is ε₀ times the barrier's change on switching, over the displacement field's. A cubic electrode on a perovskite starts from one registry in both polarities, and otherwise each polarity has its own lowest interfaces. A change in their bonding can outweigh the imperfect screening, and reverse the sign. The barriers' changes on switching also miss our mark. Eight are a mean of 0.7 eV (130%) from measured ones, which is worse than guessing no change. SrRuO₃'s screening length on BaTiO₃ is 2.1 and 3.4 times two measured ones. An electrode twice as thick moved two stacks' changes by 0.05 eV (14 and 10%). Faces of nearly the same energy can have very different barriers, and the search can miss a lower one. Between HfO₂, Hf₀.₅Zr₀.₅O₂ and ZrO₂ on one electrode, beyond the usual shift between those films, 30% of the barriers differed by over 0.25 eV (14% of their mean), and the worst by 2.5 eV, which can reverse the change on switching. So such a difference may come from the face that was found, and not from the film or electrode."], "members": [{"member": "Mo(110)", "note": "Its cell has 83 Å², with an electrode strained by up to 4%. It has doubts on a distorted electrode.", "r²SCAN+rVV10": 0.012}, {"member": "Pt(111)", "note": "Its cell has 28 Å², with an electrode strained by up to 2%. It has doubts on a distorted electrode.", "r²SCAN+rVV10": -0.009}, {"member": "Ti-ended TiN(111)", "note": "Its cell has 28 Å², with an electrode strained by up to 6%. It has doubts on a distorted electrode.", "r²SCAN+rVV10": -0.003}]}, {"quantity": "the built-in voltage, as the top's electron barrier less the bottom's at no displacement field, in V", "methods_and_checks": ["Each is a shorted, periodic stack at 0 K, relaxed in r²SCAN+rVV10 in VASP from one domain, with interfaces that the learned potential PET-MAD proposed. The other methods are single points on that structure. The electrodes are strained onto the film, by amounts and in cells that can differ between members. An alloy is one ordered arrangement. A stack with an electrode of pure Fe, Co or Ni has collinear spin, and any other has no spin, even if it's magnetic. A barrier is the distance from the Fermi level to the film's band edge, extrapolated to its outermost cations along the straight line of the electrostatic potential at its middle's atoms, whose slope is the field. In a polar (001) fluorite that line is fitted with a tail from each face, which falls to 31% a plane, so its field is the one that the middle would have without the faces' distortions. The four built-in voltages that we checked against measurements were a mean of 1.3 V (about 190%) off, and two had the wrong sign. Faces of nearly the same energy can have very different barriers, and the search can miss a lower one. Between HfO₂, Hf₀.₅Zr₀.₅O₂ and ZrO₂ on one electrode, beyond the usual shift between those films, 30% of the barriers differed by over 0.25 eV (14% of their mean), and the worst by 2.5 eV, which can reverse the change on switching. So such a difference may come from the face that was found, and not from the film or electrode."], "members": [{"member": "Mo(110)", "note": "Its cell has 83 Å², with an electrode strained by up to 4%. It has doubts on a distorted electrode.", "r²SCAN+rVV10": 0.24, "PBEsol": 0.23, "LDA": 0.23, "RPBE": 0.22, "TASK": 0.28}, {"member": "Pt(111)", "note": "Its cell has 28 Å², with an electrode strained by up to 2%. It has doubts on a distorted electrode.", "r²SCAN+rVV10": -0.29, "PBEsol": -0.28, "LDA": -0.28, "RPBE": -0.28, "TASK": -0.37}, {"member": "Ti-ended TiN(111)", "note": "Its cell has 28 Å², with an electrode strained by up to 6%. It has doubts on a distorted electrode.", "r²SCAN+rVV10": 0.55, "PBEsol": 0.5, "LDA": 0.5, "RPBE": 0.51, "TASK": 0.64}], "agreement": {"margin": 0.05, "all methods": {"on_each_member's_sign": {"agree": 3, "disagree": 0}, "on_each_pair's_order": {"agree": 3, "disagree": 0}}, "PBEsol against r²SCAN+rVV10": {"on_each_member's_sign": {"agree": 3, "disagree": 0}, "on_each_pair's_order": {"agree": 3, "disagree": 0}, "mean_difference": -0.0167, "mean_absolute_difference_as_percent_of_the_mean_size": 6.5, "mean_absolute_difference_in_changes_between_members_as_percent_of_their_mean_size": 7.1}, "LDA against r²SCAN+rVV10": {"on_each_member's_sign": {"agree": 3, "disagree": 0}, "on_each_pair's_order": {"agree": 3, "disagree": 0}, "mean_difference": -0.0167, "mean_absolute_difference_as_percent_of_the_mean_size": 6.5, "mean_absolute_difference_in_changes_between_members_as_percent_of_their_mean_size": 7.1}, "RPBE against r²SCAN+rVV10": {"on_each_member's_sign": {"agree": 3, "disagree": 0}, "on_each_pair's_order": {"agree": 3, "disagree": 0}, "mean_difference": -0.0167, "mean_absolute_difference_as_percent_of_the_mean_size": 6.5, "mean_absolute_difference_in_changes_between_members_as_percent_of_their_mean_size": 6.0}, "TASK against r²SCAN+rVV10": {"on_each_member's_sign": {"agree": 3, "disagree": 0}, "on_each_pair's_order": {"agree": 3, "disagree": 0}, "mean_difference": 0.0167, "mean_absolute_difference_as_percent_of_the_mean_size": 19.4, "mean_absolute_difference_in_changes_between_members_as_percent_of_their_mean_size": 20.2}}}, {"quantity": "the energy polarised upwards less downwards, in J/m²", "methods_and_checks": ["Each is a shorted, periodic stack at 0 K, relaxed in r²SCAN+rVV10 in VASP from one domain, with interfaces that the learned potential PET-MAD proposed. The other methods are single points on that structure. The electrodes are strained onto the film, by amounts and in cells that can differ between members. An alloy is one ordered arrangement. A stack with an electrode of pure Fe, Co or Ni has collinear spin, and any other has no spin, even if it's magnetic. These energies have no measured values to be checked against. Faces of nearly the same energy can have very different barriers, and the search can miss a lower one. Between HfO₂, Hf₀.₅Zr₀.₅O₂ and ZrO₂ on one electrode, beyond the usual shift between those films, 30% of the barriers differed by over 0.25 eV (14% of their mean), and the worst by 2.5 eV, which can reverse the change on switching. So such a difference may come from the face that was found, and not from the film or electrode."], "members": [{"member": "Mo(110)", "note": "Its cell has 83 Å², with an electrode strained by up to 4%. It has doubts on a distorted electrode.", "r²SCAN+rVV10": -0.8, "PBEsol": -0.79, "LDA": -0.82, "RPBE": -0.74}, {"member": "Pt(111)", "note": "Its cell has 28 Å², with an electrode strained by up to 2%. It has doubts on a distorted electrode.", "r²SCAN+rVV10": 1.39, "PBEsol": 1.36, "LDA": 1.39, "RPBE": 1.36}, {"member": "Ti-ended TiN(111)", "note": "Its cell has 28 Å², with an electrode strained by up to 6%. It has doubts on a distorted electrode.", "r²SCAN+rVV10": -1.83, "PBEsol": -1.98, "LDA": -2.14, "RPBE": -1.58}], "agreement": {"margin": 0.03, "all methods": {"on_each_member's_sign": {"agree": 3, "disagree": 0}, "on_each_pair's_order": {"agree": 3, "disagree": 0}}, "PBEsol against r²SCAN+rVV10": {"on_each_member's_sign": {"agree": 3, "disagree": 0}, "on_each_pair's_order": {"agree": 3, "disagree": 0}, "mean_difference": -0.0567, "mean_absolute_difference_as_percent_of_the_mean_size": 4.7, "mean_absolute_difference_in_changes_between_members_as_percent_of_their_mean_size": 5.0}, "LDA against r²SCAN+rVV10": {"on_each_member's_sign": {"agree": 3, "disagree": 0}, "on_each_pair's_order": {"agree": 3, "disagree": 0}, "mean_difference": -0.11, "mean_absolute_difference_as_percent_of_the_mean_size": 8.2, "mean_absolute_difference_in_changes_between_members_as_percent_of_their_mean_size": 9.6}, "RPBE against r²SCAN+rVV10": {"on_each_member's_sign": {"agree": 3, "disagree": 0}, "on_each_pair's_order": {"agree": 3, "disagree": 0}, "mean_difference": 0.0933, "mean_absolute_difference_as_percent_of_the_mean_size": 8.5, "mean_absolute_difference_in_changes_between_members_as_percent_of_their_mean_size": 8.7}}}]}